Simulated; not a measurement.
{"formula": "MgAu2HF11", "space_group": "P2_1/c", "property": "orbital make-up of the electronic states", "method": {"name": "r²SCAN+rVV10, with Löwdin's projections of the states", "program": "our DFT code", "known_error": "In our tests on 61 crystals, our DFT code and VASP agreed within 0.05 eV on a centre and 1 point on a share nine times in ten, but another choice of orbitals often changes a share by 10 to 60% of itself, and typically moves a centre by 0.1 eV, or by 0.3 for an early metal's d and 0.7 for a metal's p."}, "notes": ["Our DFT code projects the states on free atoms' orbitals, made orthogonal by Löwdin's method, and our own script averages over energy, so counts and shares are approximate.", "A shell's centre is the mean energy of the middle 80% of its filled states, over all its element's atoms, and its marks are the means around their 10% and 90% points. Its count includes its share of the bonds, so a formally empty shell has one too.", "What a shell has below the lowest energy that is counted, as in the 2s bands of N, O and F, is left out, so its count can be short.", "Energies are from the valence-band top, and states are counted down to −12 eV. A shell may have gaps between its marks, so its centre is a mean and needn't be a level. Weight in a distant band can pull a mark far out, and the centre too.", "The shares of the highest filled and the lowest empty state are means over any states that are degenerate with them. Those within 0.3 eV can differ, since a flatter band nearby can outweigh that state.", "The rest of the states lies in shells that aren't named, such as most elements' outer s, or in no orbital, as between the atoms. Most metals' empty p shells aren't projected on, so their neighbours' counts and shares take in part of that weight.", "These states are calculated without spin–orbit coupling, which would split Au 5d.", "The remaining notes are on the crystal's structure and ground state.", "In our tests on compounds of Rh, Ir, Pd, Pt or Au with oxygen or a halogen, the gap in r²SCAN+rVV10 was typically 30 to 50% narrower than HSE06's, which may itself be too wide.", "With spin–orbit coupling a gap in r²SCAN+rVV10 is usually too narrow, so it needn't be nearer the real one than the gap without."], "caution": "The crystal's structure or ground state is in some doubt; see the notes after the results.", "structure": {"cell": {"a": 5.28, "b": 15.342, "c": 10.131, "beta": 90.61}, "sites": [["Mg", "4e", 0.0271, 0.2319, 0.1062], ["Au", "4e", 0.2695, 0.0228, 0.2447], ["Au", "4e", 0.4737, 0.7178, 0.6426], ["H", "4e", 0.0157, 0.5916, 0.9288], ["F", "4e", -0.0216, 0.1499, 0.5317], ["F", "4e", 0.0075, 0.5072, 0.8699], ["F", "4e", 0.0437, 0.11, 0.1716], ["F", "4e", 0.1577, 0.7399, 0.7306], ["F", "4e", 0.1334, 0.562, 0.6268], ["F", "4e", 0.2144, 0.1948, 0.9479], ["F", "4e", 0.2959, 0.702, 0.4779], ["F", "4e", 0.3445, 0.2326, 0.6921], ["F", "4e", 0.407, 0.1076, 0.3642], ["F", "4e", 0.4789, 0.5523, 0.3777], ["F", "4e", 0.4794, 0.5648, 0.8179]], "relaxed_in": "r²SCAN+rVV10", "starting_structure": "a calculated one from the Materials Project"}, "values": {"filled_shells": {"Au 5d": {"electrons_per_atom": 8.2, "centre_eV": -3.73, "lower_mark_eV": -6.6, "upper_mark_eV": -0.3}, "H 1s": {"electrons_per_atom": 0.3, "centre_eV": -6.75, "lower_mark_eV": -7.2, "upper_mark_eV": -4.4}, "F 2p": {"electrons_per_atom": 5.6, "centre_eV": -2.61, "lower_mark_eV": -5.8, "upper_mark_eV": -0.6}}, "shares_within_0.3_eV_of_the_valence_band_top_percent": {"F 2p": 63, "Au 5d": 35, "the rest": 2}, "shares_within_0.3_eV_of_the_conduction_band_bottom_percent": {"F 2p": 53, "Au 5d": 43, "the rest": 4}, "shares_of_the_highest_filled_state_percent": {"F 2p": 61, "Au 5d": 36, "the rest": 3}, "shares_of_the_lowest_empty_state_percent": {"F 2p": 49, "Au 5d": 45, "the rest": 6}}, "ground_state": {"method": "r²SCAN+rVV10", "program": "our DFT code", "energy_above_hull_meV_per_atom": 5, "magnetic_order": "none"}, "notes_on_the_results": {"notes": ["The remaining notes are on the crystal's structure and ground state.", "The ground state's band edges weren't searched for again with spin–orbit coupling, so its gap with that may be too wide."]}, "run_times": {"this_property": ["Our DFT code, r²SCAN+rVV10 single point with density of states (60 atoms, 45 k-points, 264-point k-mesh for the density of states): 3.6 min on 16 vCPUs (AMD EPYC)."]}}